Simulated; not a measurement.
{"material": "amorphous Ge₄₄Nb₃₂Si₂₄ oxide", "nominal_atomic_percent": {"Ge": 13.92, "Nb": 10.13, "O": 68.35, "Si": 7.59}, "how_its_cells_were_made": "The learned potential PET-MAD-S 1.6 cooled 6 melts of about 99 atoms (starting temperature 3400 to 4200 K) at 75 to 93 K/ps, with its pressure corrected to DFT's, to 45% of their starting temperature, and then to 300 K in a few ps. VASP, in r²SCAN+rVV10 without spin, then relaxed each glass's atoms and volume at 0 K. Springs kept the hot anions from pairing. So fast a quench leaves more disorder than a real glass has, and the composition may really crystallise or unmix.", "cell": "Number 3 of 6. One cell's values scatter about the glass's.", "atoms_in_the_cell": {"Ge": 14, "Nb": 10, "O": 69, "Si": 8}, "structure": {"method": "A learned potential's quench, last relaxed in r²SCAN+rVV10 by our DFT code.", "cubic_cell_side_angstrom": 11.519, "positions_angstrom": {"Ge": [[1.29, 1.56, 10.05], [10.29, 9.69, 5.71], [6.49, 1.81, 5.48], [2.31, 6.68, 7.05], [8.35, 6.92, 9.1], [5.69, 9.98, 0.73], [2.2, 6.48, 0.73], [6.67, 4.87, 5.79], [3.51, 8.83, 2.42], [5.32, 0.87, 2.83], [3.63, 9.71, 6.41], [6.08, 8.78, 8.33], [3.02, 1.01, 4.86], [5.2, 2.96, 0.42]], "Nb": [[6.57, 5.28, 2.51], [5.6, 2.55, 8.39], [2.18, 3.21, 7.4], [0.36, 10.03, 3.42], [4.15, 6.65, 4.66], [10.69, 10.75, 10.36], [7.61, 11.51, 9.95], [9.34, 1.14, 7.3], [11.08, 1.79, 2.29], [8.34, 2.25, 1.36]], "O": [[3.0, 8.16, 5.91], [1.29, 1.04, 4.51], [7.27, 6.7, 1.58], [2.66, 7.28, 2.2], [5.28, 9.39, 6.91], [9.08, 1.07, 2.5], [5.4, 6.15, 5.95], [10.13, 8.01, 6.19], [5.07, 8.47, 9.75], [6.45, 0.71, 4.13], [7.14, 10.07, 8.81], [3.73, 2.72, 8.52], [8.94, 10.34, 10.86], [0.82, 7.45, 7.54], [2.4, 0.19, 9.99], [1.01, 2.08, 8.41], [0.84, 3.33, 5.99], [7.11, 7.41, 7.96], [9.63, 3.02, 7.84], [1.25, 2.5, 1.86], [9.99, 9.97, 4.0], [10.92, 1.18, 6.28], [6.11, 1.86, 1.57], [8.05, 1.42, 11.27], [11.5, 11.48, 2.23], [8.15, 1.66, 5.98], [11.39, 9.42, 0.0], [10.54, 5.56, 7.3], [7.19, 5.65, 4.21], [9.38, 10.74, 6.75], [3.23, 6.73, 10.87], [9.56, 7.77, 0.91], [4.55, 8.32, 3.74], [7.31, 1.33, 8.63], [0.39, 10.35, 8.93], [10.82, 2.55, 3.98], [4.28, 8.92, 0.82], [3.19, 2.27, 6.03], [6.11, 4.03, 7.5], [2.62, 5.86, 5.46], [5.14, 10.79, 2.2], [5.49, 4.53, 1.02], [8.56, 5.19, 8.98], [11.46, 0.84, 10.99], [9.93, 7.65, 8.79], [0.05, 8.44, 2.45], [7.78, 3.86, 2.21], [6.0, 11.14, 11.0], [2.12, 4.99, 7.81], [10.14, 2.86, 1.05], [5.75, 2.73, 10.34], [2.27, 9.95, 2.93], [1.58, 3.07, 10.82], [3.7, 10.95, 5.17], [8.31, 4.8, 6.35], [2.73, 10.51, 7.67], [7.2, 9.18, 1.05], [7.71, 7.41, 10.62], [6.14, 3.41, 4.89], [5.49, 1.38, 6.84], [9.56, 0.36, 9.09], [3.5, 7.17, 8.26], [0.55, 9.9, 5.33], [3.59, 2.42, 0.75], [4.73, 5.53, 3.33], [2.49, 9.05, 9.9], [3.83, 1.55, 3.4], [2.32, 4.8, 1.15], [0.52, 6.87, 0.37]], "Si": [[0.22, 2.07, 5.24], [2.2, 3.25, 0.79], [10.75, 7.16, 7.43], [9.27, 4.58, 7.63], [11.13, 8.1, 0.92], [7.97, 7.82, 0.64], [3.55, 7.83, 9.73], [2.02, 10.37, 9.1]]}}, "density": {"method": "The volume that VASP's r²SCAN+rVV10 gave after the learned potential's quench.", "known_error": "It was 4% from the measured density (root mean square) in 45 oxide glasses and dense films.", "g_per_cm3": 3.56}, "thermal_conductivity": {"method": "Calculated by the harmonic theory of Allen and Feldman, in r²SCAN+rVV10 without spin, by our plane-wave PAW DFT code. That relaxed the cell's atoms again at its volume, to 0.003 eV/Å, and found its force constants by perturbation theory, at 500 eV and Γ. They were interpolated to 4×4×4 wavevectors, with the long-ranged forces of the Born charges. A mode's diffusivity sums its couplings to the others by the heat flux, and we gave that sum's delta function a Gaussian's standard deviation of 1.2 meV, which is four spacings of the lower half of the modes. The modes have Bose–Einstein statistics, and the structure is frozen at every temperature. Anharmonicity, the long free paths of sound waves, any electrons' heat and a film's interfaces are left out.", "known_error": "It usually reads low, and it failed its check on films. For about 55 bulk oxide glasses at room temperature, it gave a median 0.8 of the measured value, and 0.65 to 1.1 for eight in ten. About a quarter of those were measured as diffusivities, which we multiplied by our own heat capacities. For 19 oxide and nitride films the median was 0.8 too, but that range was 0.5 to 1.6, and it predicted the changes between one laboratory's films no better than assuming none. In–Zn and In–Ga–Zn oxides read 0.45 to 0.75, and no oxide of Hf or Zr could be checked. Other temperatures are nearly unchecked, and the cold values can be much lower still, as Si₃N₄'s was at 100 K.", "at_300_k_w_per_m_k": 0.667, "along_x_y_and_z_at_300_k_w_per_m_k": [0.677, 0.667, 0.657], "by_temperature_w_per_m_k": {"100 K": 0.388, "150 K": 0.501, "200 K": 0.574, "250 K": 0.627, "300 K": 0.667, "400 K": 0.721, "500 K": 0.755, "600 K": 0.776}}, "dielectric_response": {"method": "Perturbation theory in r²SCAN+rVV10 by our DFT code, on a shifted 2×2×2 mesh, with the ions' part from the harmonic modes at Γ. One soft mode can dominate that part in a cell.", "known_error": "These weren't themselves checked against measurements. In 356 oxide cells both constants were a median 2% above those of a method in VASP, whose static constant erred by about 25% against measured oxides. That one was 1.6 to 1.8 times too high for five of nine films with much La or Zr, and only 0.4 to 0.6 of the four highest measured constants, those of Nb₂O₅, SrTa₂O₆, LaLuO₃ and a bismuth borate.", "electronic_dielectric_constant": 3.07, "static_dielectric_constant": 8.26, "mean_born_charges_e": {"Ge": 3.61, "Nb": 5.39, "O": -1.94, "Si": 3.69}}, "run_times": ["r²SCAN+rVV10 relaxation, perturbation theory with a field and Allen–Feldman sums in our DFT code (101 atoms): 586 s on 16 vCPUs (AMD EPYC)."]}